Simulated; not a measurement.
{"formula": "TiO2", "space_group": "I4_1/amd", "property": "a dopant's or impurity's charge states, levels and formation energy", "of": {"defect": "interstitial Cl"}, "series": ["Guests between the atoms in TiO2 (I4_1/amd)", "Cl between the atoms in different crystals"], "results": {"r²SCAN": {"method": {"name": "r²SCAN supercell at one k-point, searched from several starting structures in PBEsol, corrected for its size, and set against HSE06's band edges, with the energies of the states that are stable or nearly so from a larger supercell of 144 atoms", "program": "VASP 6.6.1 for the supercells and the alignment of the band edges, and our DFT code for the host's permittivities, gap in HSE06 and competing phases, with our own scripts for the search, the relaxations and the size correction", "known_error": "As it's run here, against 10 measured levels of interstitials (all in Si or Ge), this method was 0.08 eV off on average, or 7% of the gap (18% at worst), where guessing mid-gap is 27% off. Any that it didn't find in the gap (2) count as at its edge. That passed our mark. The tests of the method as it's run here weren't blind: the calculation, and our rules for which values count, were refined after results on those cases had been seen, though nothing was fitted to them. Formation energies were checked only for 8 interstitial 3d metals in Si, and were 0.43 eV (16%) from measured ones on average, and mostly too low.", "formation_energies": "They are VASP's, all lowered by 0.07 eV, which is our DFT code's difference from it on single points at a charge of +1, each with its own elements. That is because VASP's PAW files here are lighter. At a charge of +5 the shifted energy still lies about 0.32 eV above our DFT code's."}, "values": {"host_band_gap_in_HSE06_eV": 3.63, "stable_charges": [3, 1, -1], "further_charges_may_be_stable": true, "transition_levels": [{"charges": "+3/+1", "above_valence_band_eV": 1.71, "below_conduction_band_eV": 1.92}, {"charges": "+1/-1", "above_valence_band_eV": 2.21, "below_conduction_band_eV": 1.42}], "formation_energy_with_fermi_level_at_valence_band_top_eV": {"+3": -0.49, "+2": 1.75, "+1": 2.94, "0": 5.26, "-1": 7.36}, "formation_energy_with_fermi_level_in_mid_gap_eV": 4.75, "growth_for_these_energies": {"favours_the_defect": "most", "chemical_potentials_from_elements_at_0_K_eV": {"Cl": -1.2}, "in_equilibrium_with": ["Cl₂ gas at 1000 K and 1 bar"]}, "capture_of_a_carrier": {"charge_before": -1, "captures": "hole", "zero_phonon_line_eV": 2.1, "relaxation_energy_eV": 1.17, "mean_phonon_energy_meV": null, "huang_rhys_factor": null, "classical_barrier_to_nonradiative_capture_eV": 0.18, "emission_peak_if_radiative_eV": 0.93, "emission_width_at_300_K_eV": null}}, "bader_charges": {"method": "Bader's partition of r²SCAN's density in our DFT code, on VASP's structures and spins, in units of e. They are usually much smaller than formal charges.", "by_the_cell's_charge": {"+3": {"guest": 0.84, "nearest_neighbours": [{"element": "O", "count": 4, "mean_charge": -1.03, "in_the_perfect_crystal": -1.19}]}, "−1": {"guest": -0.59, "nearest_neighbours": [{"element": "Ti", "count": 2, "mean_charge": 2.29, "in_the_perfect_crystal": 2.37}, {"element": "O", "count": 5, "mean_charge": -1.16, "in_the_perfect_crystal": -1.19}]}}}, "second_code": {"method": "Our DFT code repeated the stable states in r²SCAN as single points on VASP's structures and spins, with its own PAW files and its own energies of the elements. It then searched each for a lower electronic state, with the spin free and the atoms held. The structures, the band edges, any change in a larger supercell and any hydrogen-like estimate are taken from the first calculation, so those aren't checked.", "levels_above_valence_band": {"(+3/+1)": {"VASP_eV": 1.71, "dft_eV": 1.76, "difference_as_percent_of_the_gap": 1.3}, "(+1/−1)": {"VASP_eV": 2.21, "dft_eV": 2.23, "difference_as_percent_of_the_gap": 0.6}}, "formation_energy_from_the_elements_in_mid_gap": {"VASP_eV": 3.62, "dft_eV": 3.55, "difference_as_percent": -1.9}, "search_by_charge": {"+5": "It found no state more than 0.05 eV lower.", "+3": "It found no state more than 0.05 eV lower.", "+1": "It found no state more than 0.05 eV lower.", "−1": "It found no state more than 0.05 eV lower."}}}, "HSE06": {"method": {"name": "HSE06 supercell at one k-point, with the atoms relaxed from where r²SCAN left them after a search in PBEsol, and corrected for its size, with r²SCAN's changes of energy in a larger supercell of 144 atoms", "program": "Our DFT code, after the semilocal runs in VASP 6.6.1, with our own scripts for the search, the relaxations and the size correction", "known_error": "As it's run here, against 9 measured levels of interstitials (all in Si or Ge), this method was 0.13 eV off on average, or 12% of the gap (28% at worst), where guessing mid-gap is 26% off. Any that it didn't find in the gap (2) count as at its edge. That missed our pass mark, since it lacked over a fifth of the levels. It gave no value for 1 more. The tests of the method as it's run here weren't blind: the calculation, and our rules for which values count, were refined after results on those cases had been seen, though nothing was fitted to them."}, "values": {"host_band_gap_eV": 3.67, "stable_charges": null, "transition_levels": [{"charges": "+5/+3", "above_valence_band_eV": null, "below_conduction_band_eV": null}, {"charges": "+3/+1", "above_valence_band_eV": 1.97, "below_conduction_band_eV": 1.7}, {"charges": "+1/-1", "above_valence_band_eV": 2.42, "below_conduction_band_eV": 1.25}]}}, "DD-RSH-CAM": {"method": {"name": "DD-RSH-CAM supercell at one k-point, with the atoms relaxed from where r²SCAN left them after a search in PBEsol, and corrected for its size, with r²SCAN's changes of energy in a larger supercell of 144 atoms", "program": "Our DFT code, after the semilocal runs in VASP 6.6.1, with our own scripts for the search, the relaxations and the size correction", "known_error": "As it's run here, against 9 measured levels of interstitials (all in Si or Ge), this method was 0.23 eV off on average, or 20% of the gap (54% at worst), and mostly too high, where guessing mid-gap is 26% off. Any that it didn't find in the gap (2) count as at its edge. That missed our pass mark, since it lacked over a fifth of the levels. It gave no value for 1 more. The tests of the method as it's run here weren't blind: the calculation, and our rules for which values count, were refined after results on those cases had been seen, though nothing was fitted to them."}, "values": {"host_band_gap_eV": 4.66, "stable_charges": null, "transition_levels": [{"charges": "+5/+3", "above_valence_band_eV": null, "below_conduction_band_eV": null}, {"charges": "+3/+1", "above_valence_band_eV": 2.52, "below_conduction_band_eV": 2.14}, {"charges": "+1/0", "above_valence_band_eV": 2.99, "below_conduction_band_eV": 1.67}, {"charges": "0/-1", "above_valence_band_eV": 3.08, "below_conduction_band_eV": 1.58}], "capture_of_a_carrier": {"charge_before": -1, "captures": "hole", "zero_phonon_line_eV": 3.08, "relaxation_energy_eV": 1.58, "mean_phonon_energy_meV": 55, "huang_rhys_factor": 28.5, "classical_barrier_to_nonradiative_capture_eV": 0.36, "emission_peak_if_radiative_eV": 1.51, "emission_width_at_300_K_eV": 0.78}}}}, "formation_energy_from_the_elements_in_mid_gap": {"about": "The guest comes from its element at 0 K, and any atom that it replaces returns to its own, so no compound limits their chemical potentials. The Fermi level is in the middle of HSE06's gap, and each method has its own lowest charge there. The elements have r²SCAN's structures and magnetic orders in each method, but for weak moments and moves worth under 0.05 eV, and any change that r²SCAN found in a larger supercell is added in each. Unless it's noted otherwise, the r²SCAN and rev-vdW-DF2 values are VASP's, shifted by our DFT code's difference from it on single points in r²SCAN. The HSE06 value comes from the same code and supercells as its levels, with no dispersion forces. The rev-vdW-DF2 value comes from single points in VASP on r²SCAN's structures and spins, at each charge within 0.5 eV of the lowest in r²SCAN. HSE06's and rev-vdW-DF2's formation energies haven't been checked against measurements.", "r²SCAN": {"program": "VASP, shifted towards our DFT code", "charge": 1, "energy_eV": 3.55}, "HSE06": {"no_value": "It isn't settled in this method."}, "rev-vdW-DF2": {"program": "VASP, shifted towards our DFT code", "charge": 1, "energy_eV": 3.1}, "agreement": {"on_the_sign": "they agree", "spread_eV": 0.45, "spread_as_percent_of_the_mean_size": 14}}, "explaining_quantities": {"about": "These are for the first supercell, and the charges that came out stable, except those whose energy is only an estimate. Each functional relaxes from the last one's structure, and stops once it's predicted to gain under 8 meV more (16 in r²SCAN, after its first step), so distances may be a few hundredths of an Å off its own minimum, or still the last one's. One k-point can split bonds that should be equal, by as much as 6% for a soft centre in a narrow gap, and so a splitting of that size doesn't show a real distortion. A guest's move off its site may be false too. Orbitals are Kohn–Sham ones at the supercell's one k-point, which misses the band edges, and count from that functional's own valence-band top with no correction for the cell's charge, so they aren't transition levels. The nearest atoms needn't all be bonded.", "host_band_edges_on_r²SCAN's_structure_with_the_mean_potentials_aligned": {"r²SCAN": {"valence_band_top_eV": 0.0, "conduction_band_bottom_eV": 2.51}, "HSE06": {"valence_band_top_eV": -0.63, "conduction_band_bottom_eV": 3.0}}, "host_static_permittivity_in_r²SCAN_principal_values": [27.2, 58.1, 58.1], "r²SCAN": {"moments_and_shares": "within VASP's atomic spheres", "by_charge": {"+3": {"nearest_atoms_Å": {"O": [1.73, 1.79, 1.98, 2.07]}, "largest_move_of_a_host_atom_Å": 0.3, "the_cell's_moment_μB": 0, "highest_filled_orbital": {"eV": 0.2, "percent_on_the_guest": 24}, "lowest_empty_orbital": {"eV": 2.92, "percent_on_the_guest": 1}}, "-1": {"nearest_atoms_Å": {"Ti": [2.34, 2.36], "O": [2.41, 2.46, 2.48, 2.62, 2.8]}, "largest_move_of_a_host_atom_Å": 0.91, "the_cell's_moment_μB": 0, "highest_filled_orbital": {"eV": 0.7, "percent_on_the_guest": 23}, "lowest_empty_orbital": {"eV": 2.98, "percent_on_the_guest": 0}}}}, "HSE06": {"moments_and_shares": "Hirshfeld's and Voronoi's, in our DFT code", "by_charge": {"+3": {"is_settled": false, "nearest_atoms_Å": {"O": [1.62, 1.64, 2.16, 2.24]}, "largest_move_of_a_host_atom_Å": 0.37, "the_cell's_moment_μB": 0, "highest_filled_orbital": {"eV": 0.31, "percent_on_the_guest": 27}, "lowest_empty_orbital": {"eV": 4.17, "percent_on_the_guest": 0}}, "-1": {"is_settled": false, "nearest_atoms_Å": {"Ti": [2.34, 2.35, 2.9], "O": [2.38, 2.45, 2.45, 2.63, 2.81]}, "largest_move_of_a_host_atom_Å": 0.89, "the_cell's_moment_μB": 0, "highest_filled_orbital": {"eV": 0.84, "percent_on_the_guest": 27}, "lowest_empty_orbital": {"eV": 4.18, "percent_on_the_guest": 0}}}}, "DD-RSH-CAM": {"moments_and_shares": "Hirshfeld's and Voronoi's, in our DFT code", "by_charge": {"+3": {"is_settled": false, "nearest_atoms_Å": {"O": [1.6, 1.62, 2.18, 2.26]}, "largest_move_of_a_host_atom_Å": 0.39, "the_cell's_moment_μB": 0, "highest_filled_orbital": {"eV": 0.35, "percent_on_the_guest": 30}, "lowest_empty_orbital": {"eV": 5.14, "percent_on_the_guest": 0}}, "0": {"is_settled": false, "nearest_atoms_Å": {"O": [2.13, 2.47, 2.48, 2.63], "Ti": [2.4, 2.42, 2.55]}, "largest_move_of_a_host_atom_Å": 0.89, "the_cell's_moment_μB": 1, "moment_on_the_guest_μB": 0.23, "highest_filled_orbital": {"eV": 0.62, "percent_on_the_guest": 38}, "lowest_empty_orbital": {"eV": 4.86, "percent_on_the_guest": 14}}, "-1": {"is_settled": false, "nearest_atoms_Å": {"Ti": [2.34, 2.36, 2.91], "O": [2.37, 2.43, 2.44, 2.63, 2.82]}, "largest_move_of_a_host_atom_Å": 0.9, "the_cell's_moment_μB": 0, "highest_filled_orbital": {"eV": 1.07, "percent_on_the_guest": 31}, "lowest_empty_orbital": {"eV": 5.16, "percent_on_the_guest": 0}}}}}, "structure": {"host": {"relaxed_in": "r²SCAN", "relaxed_by": "our DFT code", "origin_choice": 2, "cell": {"a": 3.778, "c": 9.58}, "sites": [["Ti", "4a", 0, 0.75, 0.125], ["O", "8e", 0, 0.25, 0.0823]], "starting_structure": "a measured one from the Crystallography Open Database"}, "defect_in_r²SCAN": {"supercell_vectors_Å": [[0.0, 0.0, 9.58], [-7.555, 7.555, 0.0], [-9.444, -1.889, 4.79]], "the_16_nearest_atoms_from_the_guest_by_charge_Å": {"+5, not settled": [["O", -0.15, 0.0, -1.5], ["O", 1.55, 0.0, 0.28], ["O", -0.12, -1.79, 0.02], ["O", -0.14, 1.81, 0.0], ["O", -2.23, 0.01, 0.59], ["Ti", 1.88, 2.17, 0.21], ["Ti", 1.91, -2.16, 0.25], ["O", -0.19, 0.03, 2.95], ["Ti", -0.16, -2.12, -2.09], ["Ti", -2.25, -1.94, 0.28], ["Ti", -0.22, 2.11, -2.12], ["Ti", -2.26, 1.98, 0.29], ["O", 1.69, 2.01, -1.7], ["O", 1.72, -2.02, -1.68], ["O", -2.03, -1.93, -1.65], ["Ti", 1.82, -0.03, 2.72]], "+3": [["O", 0.04, 1.72, 0.14], ["O", -1.78, -0.07, -0.17], ["O", 1.96, -0.09, -0.24], ["O", 0.05, -2.05, 0.32], ["O", 0.06, -0.08, -2.8], ["Ti", -2.04, 1.98, 0.01], ["O", 0.06, -0.1, 2.84], ["Ti", 2.13, 1.9, 0.0], ["Ti", -1.92, -2.15, 0.04], ["Ti", 2.05, -2.11, 0.03], ["Ti", -1.86, -0.08, -2.44], ["Ti", 0.04, 1.81, 2.49], ["Ti", 1.97, -0.1, -2.42], ["Ti", 0.06, -2.01, 2.45], ["O", -1.8, 1.86, 1.94], ["O", -1.91, 1.77, -1.92]], "+1": [["O", -0.01, 1.8, 0.05], ["O", 0.0, -2.05, 0.04], ["Ti", 2.04, 1.37, -0.31], ["Ti", -2.06, 1.4, -0.32], ["O", 2.35, -0.59, -0.79], ["O", -2.37, -0.59, -0.79], ["Ti", -0.01, 1.35, 2.2], ["O", 0.01, -0.56, 2.64], ["O", -1.89, 1.3, 1.66], ["O", 1.87, 1.32, 1.67], ["O", 0.0, -0.57, -3.04], ["Ti", -1.99, -2.41, -0.33], ["Ti", 1.98, -2.42, -0.32], ["O", 1.81, 1.34, -2.25], ["O", -1.83, 1.34, -2.26], ["Ti", -0.01, -2.42, 2.16]], "-1": [["Ti", 1.81, -1.48, -0.13], ["Ti", -1.82, -1.49, -0.13], ["O", -0.02, -2.29, -0.76], ["O", -2.37, 0.55, 0.37], ["O", 2.39, 0.54, 0.38], ["O", -0.02, 2.56, -0.55], ["O", 0.0, 0.48, 2.76], ["Ti", -0.01, -1.49, -2.52], ["O", 1.82, -1.41, 1.87], ["O", -0.02, 0.47, -2.93], ["O", -1.83, -1.42, 1.86], ["Ti", -1.91, 0.48, 2.28], ["Ti", 1.92, 0.49, 2.29], ["Ti", 1.94, 2.34, -0.12], ["Ti", -1.95, 2.36, -0.1], ["O", 1.86, -1.28, -2.09]]}}}, "notes": {"on all the methods": ["Charges from +5 to −1 were calculated, in a supercell of 72 atoms whose images lie 9.6 Å apart. There, at one mean-value k-point, away from Γ, VASP relaxed 115 defect structures with PBEsol, and then, with r²SCAN, the best at each charge that the defect held. A relaxation stops, often at its first step in the second functional, once it is predicted to gain under 4 meV more in the first or 8 meV in the second (16 after its first step), and that gain is counted. One that runs out of steps may have up to 50 meV left. The size correction (after Kumagai and Oba) uses a static permittivity of 27 to 58 by axis. Of the structures in PBEsol, 72 began from random places, at charges of +5, +4, +3, +1, 0 and −1, and 13 of these came to no usable end. Where PBEsol left other forms near the best there, the lowest few were relaxed in r²SCAN too. Last, 16 in PBEsol began from the best structure of a nearby charge. That stage found no clearly lower state that is counted. Since the first supercell's size can decide between close structures, two more of them, at a charge of +5, were relaxed in r²SCAN in a larger one too. No clearly lower state came of that.", "Only its likeliest places and some random ones were calculated, so a lower one may have been missed.", "A guest that takes a host atom's site, and leaves that atom between the others, can count as this defect too, but the search often misses such forms. The values aren't compared with those of the two as separate defects, which may cost less.", "Only the nearest neighbours are listed, so longer bonds may be left out.", "Every value leaves out spin–orbit coupling, which in r²SCAN hardly changes the host's gap.", "The host was relaxed with its symmetry kept. On a coarser k-mesh that both codes took, VASP's gap with the supercell's PAW files differs from our DFT code's in HSE06 by −0.082 eV (−2.3%), and in DD-RSH-CAM by −0.095 eV (−2.1%). The conduction-band bottom is set by our DFT code's gap, so depths below it from VASP's cells would change by as much against VASP's own.", "DD-RSH-CAM's share of exact exchange comes from the electronic permittivity in r²SCAN, and wasn't made self-consistent. Fitted to the screening in the random-phase approximation on r²SCAN's bands, its inverse range is 1.39 Å⁻¹.", "The search can still miss a lower structure. In 91 settled defects of a random sample, twelve further random starting structures at each charge that they held lowered the least energy at some Fermi level by over 0.1 eV in 11, in r²SCAN's first supercell. The median of those falls was 0.4 eV (17% of the gap), and the largest 1.9 eV. Counting unstable charges too, 27 of 424 states fell by over 0.1 eV. This record's values include no such further random structures.", "To scale any error here, 0.1 eV is 2.8% of this crystal's gap in HSE06. The tests and other runs of ours that the methods' notes cite mostly used earlier builds of the programs."], "on r²SCAN": ["Unless it is said below, a deep level stays put while those edges move, so its depth changes by that edge's shift.", "With r²SCAN, VASP also relaxed the states that are stable or nearly so in a larger supercell, of 144 atoms whose images lie 12.2 Å apart, and corrected them likewise. That changed their energies by +0.34 eV at +5, +0.15 eV at +4, +0.02 eV at +3, +0.03 eV at +2, 0.00 eV at +1, −0.06 eV at 0 and −0.07 eV at −1. The results include those changes, while the structures and the relaxation that follows a capture are the first cell's. Any other charge takes the change of the nearest one that was repeated. Counting from the valence-band top, the first cell alone gave (+5/+3) at 0.98 eV; (+3/+1) at 1.72 eV; (+1/−1) at 2.25 eV. Not all of that is settled. A still larger cell might move (+5/+3) by up to as much again, either way.", "The level (+3/+1) takes more than one electron at once (negative U), and there the charge +2 lies 0.53 eV higher. The level (+1/−1) takes more than one electron at once (negative U), and there the charge 0 lies 0.11 eV higher.", "At a charge of −1, it has 2 Ti at 2.35 Å and 5 O at 2.41 to 2.80 Å, and one O atom has moved 0.9 Å away from it. At a charge of +3, it has 4 O at 1.73 to 2.07 Å.", "From its element at 0 K, whatever else that would form, it costs 1.20 eV less.", "At a charge of −1 the defect can capture a hole from the valence-band top, which frees 2.10 eV. The atoms then move, by 3.1 amu^½ Å in mass-weighted distance, and give 1.17 eV to phonons, so the emission peaks at 0.93 eV. Of that relaxation, 0.27 eV is the correction for the cell's size, mostly for the ions' polarisation beyond it. The motion and its forces are only those within the cell. The two states' parabolas cross 0.18 eV up, which is the classical barrier to capture without light. Any error in HSE06's gap passes into these energies. This capture is at the level (0/−1), 2.10 eV above the valence-band top and 1.53 eV below the conduction-band bottom. That isn't among the levels above, since the state at a charge of 0 misses being stable by 0.11 eV where it comes nearest. In that state, with one unpaired electron and 84% of the atoms' spin on one O and one Cl, it has 4 O at 2.14 to 2.56 Å and 3 Ti at 2.38 to 2.57 Å, and one O atom has moved 0.9 Å away from it. With the atoms held, the captured hole's level lies near its band as the supercell's own run has that, which needn't be at the edge from which these energies count. So it may be mixed with that band's states, which would weaken the forces, and the phonons' energy, the Huang–Rhys factor and any emission's width aren't settled. The hole is taken from its band's edge, though by this method it first traps itself in this crystal, by 0.35 eV, which would lower the zero-phonon line by as much. In our tests of an earlier version of this method in GaN, emission peaks were 0.15 to 0.9 eV too low, or 4 to 26% of its gap.", "At a charge of +5 the correction for the cell's size is 2.0 eV. It takes the charge as a point, and hasn't been tested here at so high a charge, so what rests on that state is less sure than usual. The search stops at a charge of +5, though the defect may have more electrons to lose. So a level may be missing, and the formation energy too high where the Fermi level is low.", "At a charge of +5, but for the move of the valence-band top to HSE06's, holes are bound hardly more deeply than in the perfect crystal, if at all, and may lie on the host. So that charge isn't counted. Whether a charge more positive than +3 is stable isn't known, since that turns on an energy that this method can't give.", "These numbers aren't settled, and are only for information. With the Fermi level at the valence-band top, the formation energy came out at −2.12 eV at a charge of +5 and −1.23 eV at +4. Counted from the valence-band top, the runs put the level (+5/+3) at 0.81 eV.", "Cl₂ is taken as no richer than at 1000 K and 1 bar, and all else is at 0 K. With the Fermi level less than 0.16 eV above the valence-band top its energy is below zero, so it would form until it had pushed the Fermi level back.", "In such a compound of Ti, HSE06's gap may be too wide as well as too narrow, and the levels' depths err with it. The edges' error also passes into the formation energies of charged states, and of those with a shallow or localised carrier.", "The chemical potentials rest on energies at 0 K in r²SCAN, by our DFT code, of the elements, the host and any competing phases, each relaxed within its symmetry and searched for lower magnetic states in small cells. Those phases were picked from lists of known and predicted crystals by earlier calculations and learned potentials' estimates, so one may have been missed. Unmeasured cells that seem to be only the host with a little of the guest weren't counted."], "on HSE06": ["Our DFT code then relaxed the perfect cell and seven of the defect's structures in HSE06, on the same lattice. The perfect cell's atoms moved by up to 0.01 Å, which gained 0.06 eV, and the defect's structures were given the same moves beforehand. The valence-band top and the gap of 3.67 eV are HSE06's by our DFT code for the crystal's own cell, whose atoms were relaxed likewise, but on a k-mesh and with its symmetry kept. That widened the gap by 0.04 eV.", "The study in r²SCAN has these doubts. At a charge of +5, but for the move of the valence-band top to HSE06's, holes are bound hardly more deeply than in the perfect crystal, if at all, and may lie on the host. So that charge isn't counted. Whether a charge more positive than +3 is stable isn't known, since that turns on an energy that this method can't give. The hybrid started only from its structures, so a level beside a charge of +5 isn't settled here either.", "At each structure's end our DFT code searched for a lower electronic state, with the net spin free. The atoms were held in that search, so it can miss a state that is lower only once they have moved. For the states that count it found none more than 0.03 eV lower.", "With r²SCAN, VASP also relaxed the states that are stable or nearly so in a larger supercell, of 144 atoms whose images lie 12.2 Å apart, and corrected them likewise. That changed their energies by +0.34 eV at +5, +0.15 eV at +4, +0.02 eV at +3, +0.03 eV at +2, 0.00 eV at +1, −0.06 eV at 0 and −0.07 eV at −1. HSE06 wasn't run in that cell, and its energies at those charges are given the same changes. A still larger cell might move a level by up to as much again, either way. Any other charge takes the change of the nearest one that was repeated.", "As the Fermi level rises through the gap, the defect's charge seems to go from +5 to +3, then +1, then −1. (+5/+3) isn't settled, and came out 1.10 eV above the valence-band top and 2.58 eV below the conduction-band bottom. It takes more than one electron at once (negative U), and there the charge +4 lies 0.35 eV higher. (+3/+1) lies 1.97 eV above the valence-band top and 1.70 eV below the conduction-band bottom. It takes more than one electron at once (negative U), and there the charge +2 lies 0.70 eV higher. (+1/−1) lies 2.42 eV above the valence-band top and 1.25 eV below the conduction-band bottom. It takes more than one electron at once (negative U), and there the charge 0 lies 0.14 eV higher.", "Not all of that study's levels are settled.", "At a charge of −1, it has 2 Ti at 2.34 Å and 5 O at 2.38 to 2.81 Å, and one O atom has moved 0.9 Å away from it. At a charge of +3, it has 2 O at 1.63 Å.", "The defect's own relaxation in HSE06 gained 0.12 eV at +5, 0.12 eV at +4, 0.22 eV at +3, 0.11 eV at +2, 0.10 eV at +1, 0.04 eV at 0 and 0.04 eV at −1.", "The following capture's numbers are only for information, and aren't settled, since one of its two states isn't counted as stable. At a charge of −1 the defect can capture a hole from the valence-band top, which frees 2.28 eV. The atoms then move, by 3.1 amu^½ Å in mass-weighted distance, and give 1.44 eV to phonons, so the emission peaks at 0.84 eV. Of that relaxation, 0.29 eV is the correction for the cell's size, mostly for the ions' polarisation beyond it. The motion and its forces are only those within the cell. By the forces that set off that motion, the phonons' mean energy is 51 meV, and so the Huang–Rhys factor is 28. That makes the band 0.64 eV wide at half its height in the cold, and 0.73 eV at 300 K. The two states' parabolas cross 0.12 eV up, which is the classical barrier to capture without light. Any error in HSE06's gap passes into these energies. This capture is at the level (0/−1), 2.28 eV above the valence-band top and 1.39 eV below the conduction-band bottom. That isn't among the levels above, since the state at a charge of 0 misses being stable by 0.14 eV where it comes nearest. In that state, with one unpaired electron and 87% of the atoms' spin on one O and one Cl, it has 3 O at 2.11 to 2.49 Å and 3 Ti at 2.39 to 2.55 Å, and one O atom has moved 0.9 Å away from it.", "At a charge of +5 the correction for the cell's size is 0.6 eV. It takes the charge as a point, and hasn't been tested here at so high a charge, so what rests on that state is less sure than usual. The search stops at a charge of +5, though the defect may have more electrons to lose. So a level may be missing where the Fermi level is low.", "In such a compound of Ti, HSE06's gap may be too wide as well as too narrow, and the levels' depths err with it."], "on DD-RSH-CAM": ["Our DFT code then relaxed the perfect cell and seven of the defect's structures in DD-RSH-CAM, on the same lattice. The perfect cell's atoms moved by up to 0.02 Å, which gained 0.19 eV, and the defect's structures were given the same moves beforehand. The valence-band top and the gap of 4.66 eV are DD-RSH-CAM's by our DFT code for the crystal's own cell, whose atoms were relaxed likewise, but on a k-mesh and with its symmetry kept. That widened the gap by 0.09 eV. DD-RSH-CAM's share of exact exchange falls from 100% at short range to 17% at long range, which is the inverse of the crystal's electronic permittivity, and is half way between at 0.3 Å. Where a band edge is made of d levels whose shell isn't full, DD-RSH-CAM's gap can be far too wide: by 1 to 3 eV in the monoxides from MnO to NiO (Liu et al., 2020, J. Phys.: Condens. Matter 32, 015502). In our tests it is 0.7 eV too wide in TiO₂, whose shell is empty, and in LiCoO₂, whose cobalt has no moment, it is 6.5 eV where HSE06 gives 4.2.", "The study in r²SCAN has these doubts. At a charge of +5, but for the move of the valence-band top to HSE06's, holes are bound hardly more deeply than in the perfect crystal, if at all, and may lie on the host. So that charge isn't counted. Whether a charge more positive than +3 is stable isn't known, since that turns on an energy that this method can't give. The hybrid started only from its structures, so a level beside a charge of +5 isn't settled here either.", "At each structure's end our DFT code searched for a lower electronic state, with the net spin free. The atoms were held in that search, so it can miss a state that is lower only once they have moved. For the states that count it found none more than 0.03 eV lower.", "With r²SCAN, VASP also relaxed the states that are stable or nearly so in a larger supercell, of 144 atoms whose images lie 12.2 Å apart, and corrected them likewise. That changed their energies by +0.34 eV at +5, +0.15 eV at +4, +0.02 eV at +3, +0.03 eV at +2, 0.00 eV at +1, −0.06 eV at 0 and −0.07 eV at −1. DD-RSH-CAM wasn't run in that cell, and its energies at those charges are given the same changes. A still larger cell might move a level by up to as much again, either way. Any other charge takes the change of the nearest one that was repeated.", "As the Fermi level rises through the gap, the defect's charge seems to go from +5 to +3, then +1, then 0, then −1. (+5/+3) isn't settled, and came out 1.62 eV above the valence-band top and 3.04 eV below the conduction-band bottom. It takes more than one electron at once (negative U), and there the charge +2 lies 0.54 eV higher. (+1/0) lies 2.99 eV above the valence-band top and 1.67 eV below the conduction-band bottom. (0/−1) lies 3.08 eV above the valence-band top and 1.58 eV below the conduction-band bottom.", "That puts (+5/+3) 2.82 eV, (+3/+1) 1.92 eV and (+1/−1) 1.42 eV below HSE06's conduction-band bottom. Not all of that study's levels are settled.", "At a charge of −1, it has 2 Ti at 2.35 Å and 5 O at 2.37 to 2.82 Å, and one O atom has moved 0.9 Å away from it. At a charge of +3, it has 2 O at 1.61 Å.", "The defect's own relaxation in DD-RSH-CAM gained 0.26 eV at +5, 0.21 eV at +4, 0.37 eV at +3, 0.33 eV at +2, 0.22 eV at +1, 0.09 eV at 0 and 0.11 eV at −1.", "At a charge of −1 the defect can capture a hole from the valence-band top, which frees 3.08 eV. Of that relaxation, 0.30 eV is the correction for the cell's size, mostly for the ions' polarisation beyond it. The motion and its forces are only those within the cell. By the forces that set off that motion, the phonons' mean energy is 55 meV, and so the Huang–Rhys factor is 29. That makes the band 0.70 eV wide at half its height in the cold, and 0.78 eV at 300 K. The two states' parabolas cross 0.36 eV up, which is the classical barrier to capture without light. Any error in DD-RSH-CAM's gap passes into these energies. Stiff modes rule the phonons' mean energy, so the Huang–Rhys factor is a lower bound. This hybrid's light, as it's calculated here, wasn't checked against measurement.", "At a charge of +5 the correction for the cell's size is 0.7 eV. It takes the charge as a point, and hasn't been tested here at so high a charge, so what rests on that state is less sure than usual. The search stops at a charge of +5, though the defect may have more electrons to lose. So a level may be missing where the Fermi level is low.", "The charge 0 is stable by only 0.04 eV, which is within this method's error, so it may not be stable at all.", "The search can miss holes that are trapped on separate anions, and the hybrid was given a further start for them only where its notes say so, on one choice of atoms. So a state with several holes may lie lower than any here, by some tenths of an eV or more, which would move or add levels on the valence band's side."]}, "run_times": ["HSE06 single point, with a search for lower states, in our DFT code, 2 runs (72 to 73 atoms): 349 to 1,035 s each on 8 vCPUs (AMD EPYC, Intel Xeon).", "HSE06 relaxation, with a search for lower states, in our DFT code, 8 runs (72 to 73 atoms): 170 to 1,945 s each on 8 vCPUs (AMD EPYC, Intel Xeon).", "HSE06 band edges of the host in our DFT code (6 atoms): 8 s on 16 vCPUs (AMD EPYC).", "HSE06 relaxation of the host's own cell in our DFT code (6 atoms): 70 s on 8 vCPUs (Intel Xeon).", "HSE06 band edges of the host in our DFT code (6 atoms): 18 s on 8 vCPUs (AMD EPYC).", "DD-RSH-CAM single point, with a search for lower states, in our DFT code, 2 runs (72 to 73 atoms): 396 to 444 s each on 8 vCPUs (AMD EPYC).", "DD-RSH-CAM relaxation, with a search for lower states, in our DFT code, 8 runs (72 to 73 atoms): 197 to 4,945 s each on 8 vCPUs (AMD EPYC, Intel Xeon).", "DD-RSH-CAM band edges of the host in our DFT code (6 atoms): 13 s on 16 vCPUs (AMD EPYC).", "DD-RSH-CAM relaxation of the host's own cell in our DFT code (6 atoms): 35 s on 8 vCPUs (AMD EPYC).", "DD-RSH-CAM band edges of the host in our DFT code (6 atoms): 32 s on 8 vCPUs (AMD EPYC).", "HSE06 single point of a reference in our DFT code (2 atoms): 6 s on 8 vCPUs (AMD EPYC).", "r²SCAN single point, with a search for lower states, in our DFT code, 5 runs (72 to 73 atoms): 30 to 79 s each on 8 vCPUs (AMD EPYC, Intel Xeon).", "r²SCAN single point of a reference in our DFT code (2 atoms): 4 s on 8 vCPUs (AMD EPYC)."]}